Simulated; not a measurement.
{"film": "amorphous In–Zn oxide (In:Zn = 5:1)", "defect": "an oxygen vacancy", "method": "Plane-wave PAW DFT in VASP 6.6.1, with the potentials In_d, Ga_d_GW, Zn, O and H, at 450 eV, in a periodic amorphous cell of about 72 metal atoms, made self-consistent at the one k-point (¼, ¼, ¼). Each run begins with a rough one in PBEsol, which in a charged cell gives a BRMIX warning, as it starts from neutral atoms. Every run is a single point at a structure that r²SCAN relaxed in our DFT code, in a cell that a learned potential had quenched. A defect's structure is a minimum from a search about one site. It needn't be the lowest there, nor its charge the stable one. The cell has one defect for about 100 O, and a uniform background cancels any charge. Its O are matched to the perfect film's by the least movement, which also names any vacant site, and a distance from the defect is from the nearest of that site and its H. r²SCAN and LAK are meta-GGAs, and HSE06 is a screened hybrid. A quadrupole coupling, as NMR sees it, is C_Q = eQV_zz/h, where V_zz is the largest principal value in size of the electric field gradient at the nucleus, with the atoms at rest and no spin. η is that tensor's asymmetry, from 0 to 1, and near 1 the sign of C_Q means little. Q is 2.85783 for ²H, −25.58 for ¹⁷O, 772 for ¹¹⁵In, 107 for ⁷¹Ga and 122 for ⁶⁷Zn, in mb (Pyykkö, Mol. Phys. 116, 1328, 2018), the last good to 8%. The cores are frozen, so their polarisation is left out. The atoms described are any H, any hydroxyl's O, the nearest metal to any H on metal and, where electrons are trapped, the nearby metal or pair of metals whose spheres gain most s electrons in r²SCAN. Beside an H, those must also match the metals that hold the electrons in our DFT code. If that leaves no O or no metal, the most changed one is added, which is that within 4 Å whose 1s level the defect moves most, up or down. In, Ga and Zn count as bonded to O within 2.65, 2.35 and 2.5 Å, and to H within 2.45, 2.2 and 2.25, and H to O within 1.3.", "film's_making": "The film is modelled by 7 cubic, periodic and stoichiometric cells of 174 atoms, with no surface and no hydrogen of their own. A learned potential cooled each from a melt, at 30 K/ps from 1,900 to 700 K, at no pressure. Most compositions were cooled more slowly, but those like this one then tend to crystallise. 1 more of this film's cells was dropped for beginning to crystallise. r²SCAN relaxed the cells to zero pressure, though a cube keeps a shear stress of about 1 GPa, and aged them: it put a vacancy (neutral, and +2) or a proton at each O, or a hydride beside each metal atom, relaxed, undid that and relaxed again, and kept any form that was over 0.04 eV lower with no O–O or metal–metal bond. A wider search can still find lower ones. A sputtered or ALD film isn't made so, and its structure may differ.", "known_errors": "Against PySCF's r²SCAN with all electrons in 11 small molecules, the gradients at In, Ga and Zn were on average 10 to 12% too small with the usual potentials, and 2 to 4% with semicore ones, which free the next s and p shells. With either they were about 4% too small at O, and 3% too large at H. In four cells of amorphous InGaZnO₄, semicore potentials raised In's by 10%, Ga's by 9% and Zn's by 4%. No value here is corrected for that. In five defects' cells with the usual potentials, a cutoff of 600 eV or four k-points moved an element's in r²SCAN by under 1% on average. No larger cell was tried, and no second code has repeated a film.", "lab_check": "Against seven measured couplings of Zn, Ga and O in crystalline oxides and hydroxides, r²SCAN's median miss was 20%, which misses our bar of 15%, LAK's 20% and HSE06's 18%. r²SCAN's were 20 to 26% too small at three Ga, 43% at the one Zn, and up to 17% too large at three O. With semicore potentials, which we tried afterwards, its median miss was 18%. We found none at In or H, or in a film.", "series": "Quadrupole couplings: oxygen vacancies in amorphous In–Zn oxide (In:Zn = 5:1)", "cell": {"name": "cell 6, site 133", "atoms_with_no_defect": "In60 Zn12 O102", "side_Å": 13.24, "film's_density_g/cm³": 6.63}, "charge": "0", "metals_about_the_vacant_site_in_the_perfect_film": "In3Zn", "atoms_within_4_Å_of_the_defect_or_described_below,_by_their_numbers_in_this_cell,_xyz_in_Å": "the vacant site: 0.00 0.00 0.00; In 40: 1.29 -1.32 0.92; Zn 63: 0.07 1.42 1.54; In 31: -1.77 -1.06 0.48; In 16: 1.01 1.15 -1.85; O 73: 0.43 2.45 -0.21; O 167: -1.73 0.55 1.96; O 118: 2.68 -0.34 -0.33; O 133: 1.46 0.10 2.41; O 75: -1.47 -2.11 -1.38; O 124: 1.29 -0.71 -2.78; O 96: -1.08 0.80 -2.85; O 170: -1.49 -2.33 2.13; O 164: 0.84 -3.43 0.54; In 30: -0.98 -1.22 -3.44; Zn 67: -1.45 -0.90 3.45; In 49: -0.04 -3.60 -1.46; In 46: 3.07 -1.61 -1.92", "about_this_form": ["In r²SCAN this form's highest filled level lies over the conduction edge or within 0.3 eV of it, so in a larger cell the band may take its electrons."], "nuclei": [{"nucleus": "¹⁷O of atom 73", "is": "the most changed O within 4 Å", "neighbours_(and_how_many_O_each_metal_has)": "Zn at 2.06 Å (4 O), In at 2.17 Å (5 O), In at 2.22 Å (6 O), In at 2.33 Å (5 O)", "from_the_defect_Å": 2.49, "in_the_perfect_film": "Zn at 2.11 Å (5 O), In at 2.14 Å (6 O), In at 2.16 Å (5 O), In at 2.23 Å (6 O)", "moved_from_there_Å": 0.26, "in_the_perfect_film_in_r²SCAN": {"C_Q_MHz": 3.03, "η": 0.53}, "C_Q_MHz": {"r²SCAN": 4.25, "LAK": 4.01, "HSE06": 4.36}, "η": {"r²SCAN": 0.19, "LAK": 0.2, "HSE06": 0.19}}, {"nucleus": "¹¹⁵In of atom 40", "is": "a metal with a share of the trapped electrons", "neighbours": "O at 2.06, 2.11, 2.20 and 2.21 Å; nearest metal Zn at 3.06 Å", "from_the_defect_Å": 2.06, "in_the_perfect_film": "O at 2.03, 2.14, 2.16, 2.18, 2.23 and 2.52 Å; nearest metal Zn at 3.11 Å", "moved_from_there_Å": 0.15, "s_electrons_gained_in_r²SCAN": 0.1, "in_the_perfect_film_in_r²SCAN": {"C_Q_MHz": -175, "η": 0.42}, "C_Q_MHz": {"r²SCAN": 152, "LAK": 155, "HSE06": 163}, "η": {"r²SCAN": 0.86, "LAK": 0.73, "HSE06": 0.8}}, {"nucleus": "¹¹⁵In of atom 31", "is": "a metal with a share of the trapped electrons", "neighbours": "O at 2.09, 2.11, 2.16 and 2.19 Å; nearest metal Zn at 2.98 Å", "from_the_defect_Å": 2.12, "in_the_perfect_film": "O at 2.08, 2.10, 2.11, 2.17 and 2.18 Å; nearest metal Zn at 3.04 Å", "moved_from_there_Å": 0.15, "s_electrons_gained_in_r²SCAN": 0.07, "in_the_perfect_film_in_r²SCAN": {"C_Q_MHz": 211, "η": 0.88}, "C_Q_MHz": {"r²SCAN": 147, "LAK": 149, "HSE06": 158}, "η": {"r²SCAN": 0.79, "LAK": 0.67, "HSE06": 0.73}}], "other_atoms_within_4_Å": {"columns": "the atom (and its neighbours), its distance from the defect in Å, C_Q in MHz in the perfect film in r²SCAN, the same here in r²SCAN, LAK and HSE06, and η here in r²SCAN", "rows": ["Zn 63 (4 O, was 5 O) 2.09 -24.4 12.9 13.2 13.0 0.41", "In 16 (5 O, was 6 O) 2.40 235 233 231 244 0.68", "O 167 (In2Zn2) 2.67 -1.73 -2.56 -2.29 -2.71 0.31", "O 118 (In3) 2.72 1.89 1.51 1.36 -1.49 1.00", "O 133 (In2Zn2) 2.82 3.21 3.80 3.57 3.86 0.56", "O 75 (In4) 2.92 -2.17 -2.15 -1.95 -2.34 0.62", "O 124 (In4) 3.15 -2.09 -2.45 -2.32 -2.55 0.62", "O 96 (In4) 3.15 1.54 1.67 1.62 1.72 0.37", "O 170 (In2Zn, was In3Zn) 3.49 1.98 3.32 3.10 3.63 0.10", "O 164 (In4) 3.57 0.91 -1.11 -1.03 -1.06 0.91", "In 30 (7 O) 3.78 -272 -255 -254 -268 0.35", "Zn 67 (4 O) 3.84 -20.8 -22.1 -22.4 -22.9 0.89", "In 49 (5 O) 3.89 150 149 148 157 0.26", "In 46 (5 O) 3.96 -226 -204 -202 -217 0.78"]}, "run_times": ["r²SCAN ground state, with core levels and field gradients, in VASP, 2 runs (173 to 174 atoms): 617 to 717 s each on 16 vCPUs (AMD EPYC, Intel Xeon).", "LAK ground state, with core levels and field gradients, in VASP (173 atoms): 1,026 s on 16 vCPUs (AMD EPYC).", "HSE06 ground state, with core levels and field gradients, in VASP (173 atoms): 3,320 s on 16 vCPUs (AMD EPYC)."]}